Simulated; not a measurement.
{"formula": "Mg5ZnO6", "space_group": "C2/m", "property": "relaxed structure and formation energy", "method": {"name": "r²SCAN", "program": "dft", "known_error": "On oxides and halides in our tests, it missed measured formation enthalpies by 0.07 eV per atom and volumes by 1% on average. Its competing phases and elements may have used one too. Put on one zero, their energies agreed within 0.13 meV per atom in nine of ten, but about one magnetic run in fifty ended in another state."}, "notes": ["A learned potential took the relaxation's first steps, and DFT finished it. No distortion of lower symmetry was looked for, except any that an order of spins or orbitals brings, so the crystal may be unstable against one.", "The hull is built from a list of measured and predicted phases of these elements, in the same method. Most of those were relaxed by a learned potential and then loosely by DFT, which in a few left the potential's cell as it was.", "A label such as Mg1 counts that element's sites, in the structure's order.", "The formation energy is relative to hcp Mg, hcp Zn and O₂ molecules.", "Our list of phases has no other structure of this formula, so none was compared.", "The gap in r²SCAN is typically 20 to 30% too narrow, by our tests."], "values": {"formation_energy_eV_per_atom": -2.735, "energy_above_hull_meV_per_atom": 15, "cohesive_energy_eV_per_atom": 4.99, "band_gap_eV": 4.46, "gap_is_direct": false, "least_direct_gap_eV": 4.85, "density_g_per_cm3": 4.18, "volume_Å3_per_atom": 9.36, "magnetic_order": "none", "dimensions_of_bonding": 3, "is_polar": false, "nearest_neighbours_Å": {"Mg–O": 2.08, "Zn–O": 2.13}, "neighbours": {"Mg1": "6 O (2 at 2.08 and 4 at 2.11 Å) [MgO₆ octahedron]", "Mg2": "6 O (2 at 2.09, 2 at 2.10 and 2 at 2.11 Å) [MgO₆ octahedron]", "Mg3": "6 O (2 at 2.10 and 4 at 2.11 Å) [MgO₆ octahedron]", "Zn": "6 O (4 at 2.13 and 2 at 2.14 Å) [ZnO₆ octahedron]", "O1": "5 Mg (1 at 2.08, 2 at 2.10 and 2 at 2.11 Å) and 1 Zn at 2.14 Å", "O2": "5 Mg (1 at 2.09, 1 at 2.10 and 3 at 2.11 Å) and 1 Zn at 2.13 Å"}, "shortest_distances_of_other_pairs_Å": {"Mg–Mg": 2.96, "Mg–Zn": 2.98}, "lowest_mixture_of_other_formulas": [{"formula": "MgO", "space_group": "Fm-3m", "share_of_atoms": 0.833, "formation_energy_eV_per_atom": -2.973, "structure_is_from": "the Materials Project"}, {"formula": "ZnO", "space_group": "P6_3mc", "share_of_atoms": 0.167, "formation_energy_eV_per_atom": -1.636, "structure_is_from": "the Materials Project"}], "energy_above_that_mixture_meV_per_atom": 15}, "structure": {"cell": {"a": 5.164, "b": 8.94, "c": 5.163, "beta": 109.51}, "sites": [["Mg", "2a", 0, 0, 0], ["Mg", "4g", 0, 0.3346, 0], ["Mg", "4h", 0, 0.1669, 0.5], ["Zn", "2d", 0, 0.5, 0.5], ["O", "4i", 0.2467, 0, 0.7535], ["O", "8j", 0.2472, 0.1687, 0.2479]], "relaxed_in": "r²SCAN", "before_relaxation": {"source": "a calculated one from the Alexandria database", "space_group": "C2/m", "cell": {"a": 5.233, "b": 9.055, "c": 5.232, "beta": 109.62}, "sites": [["Mg", "2a", 0, 0, 0], ["Mg", "4g", 0, 0.335, 0], ["Mg", "4h", 0, 0.1668, 0.5], ["Zn", "2d", 0, 0.5, 0.5], ["O", "4i", 0.2458, 0, 0.7543], ["O", "8j", 0.2469, 0.169, 0.2476]]}}, "notes_on_the_results": {"notes": ["Through their 6 O, Mg1 and Mg2 each share edges with 10 Mg and 2 Zn, and corners with 4 Mg (Mg–O–Mg 178 to 179°) and 2 Zn. Through its 6 O, Mg3 shares edges with 9 Mg and 3 Zn, and corners with 6 Mg (Mg–O–Mg 178 to 179°). Through its 6 O, Zn shares edges with 12 Mg, and corners with 6 Mg.", "The relaxed crystal is itself among the listed phases, one from Alexandria.", "No moments survive from a start with parallel spins.", "The band gap is indirect, from the zone-boundary point k = (0, 1, 0) to Γ. The least direct gap lies at Γ. Here k is in the reciprocal axes of the conventional cell."]}, "run_times": {"relaxation_and_ground_state": ["The learned potential PET-MAD, first guess at the structure, which DFT may not use (12 atoms): 16 s on 4 vCPUs (AMD EPYC).", "r²SCAN single point, 2 runs (12 atoms): 9 s (84 k-points, spin-polarised) and 11 s (7×7×7 k-mesh) on 4 vCPUs (AMD EPYC).", "r²SCAN relaxation (12 atoms, 84 k-points, 5 steps): 8 s on 4 vCPUs (AMD EPYC).", "r²SCAN single point with band energies (12 atoms, 84 k-points, bands at 151 k-points): 6 s on 16 vCPUs (AMD EPYC).", "r²SCAN single point with band energies (12 atoms, 84 k-points, bands at 10 k-points): 6 s on 4 vCPUs (AMD EPYC).", "Together these used 4.9 vCPU-minutes."]}}